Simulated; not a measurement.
{"formula": "La2(CN2)3", "space_group": "C2/m", "property": "Bader charges", "method": {"name": "r²SCAN, with Bader's analysis of the density", "program": "our DFT code", "known_error": "In our tests on over 100 crystals, our DFT code's and VASP's mean charges of an element differed by 0.01 e in the median, and by about 0.3 e at most, in perchlorates, where our DFT code's match a calculation with all the electrons."}, "notes": ["A Bader charge is not an oxidation state: in a salt it's usually smaller, and in an alloy it also counts how the atoms share the space.", "Our own script averages the atoms' charges, and gives any maximum of the density on a bond between two like atoms of a non-metal or metalloid to those atoms.", "The remaining notes are on the crystal's structure and ground state.", "The gap in r²SCAN is typically 20 to 30% too narrow, by our tests."], "caution": "The crystal's structure or ground state is in some doubt; see the notes after the results.", "values": {"mean_charges_e": {"La": 2.18, "C": 1.76, "N": -1.6}, "mean_basin_volumes_Å3": {"La": 19.7, "C": 6.6, "N": 17.6}}, "structure": {"cell": {"a": 15.159, "b": 4.085, "c": 5.368, "beta": 96.68}, "sites": [["La", "4i", 0.1352, 0, 0.5746], ["C", "2a", 0, 0, 0], ["C", "4i", 0.328, 0, 0.9052], ["N", "4i", 0.0103, 0, 0.2297], ["N", "4i", 0.3114, 0, 0.6735], ["N", "4i", 0.3415, 0, 0.1324]], "relaxed_in": "r²SCAN", "starting_structure": "a calculated one, made by putting other elements into a structure from the Materials Project or the Crystallography Open Database and relaxing it with the learned potential PET-OMat"}, "ground_state": {"method": "r²SCAN", "program": "our DFT code", "energy_above_hull_meV_per_atom": 0, "magnetic_order": "none"}, "notes_on_the_results": {"notes": ["The remaining notes are on the crystal's structure and ground state.", "Learned potentials relaxed some other structures of this formula and put them higher, and DFT didn't calculate them, so one may still be lower."]}, "run_times": {"this_property": ["Our DFT code, r²SCAN single point with Bader charges (11 atoms, 240 k-points): 17 s on 4 vCPUs (AMD EPYC)."]}}